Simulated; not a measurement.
{"formula": "NdPt4In", "space_group": "F-43m", "property": "Raman spectrum", "method": {"name": "harmonic modes at Γ, from force constants by perturbation theory in r²SCAN", "program": "Our DFT code, with our own scripts for the modes and their symmetries", "known_error": "In our tests on 8 metals, half of 23 measured Raman lines were met within 2.1%, but three were 13 to 15% off."}, "notes": ["The lines' areas aren't calculated.", "The k-points can move a metal's low modes far: in our tests a denser mesh raised one by half in one metal, and made a large imaginary one real in another.", "Our tests of these vibrations against measurement had no crystal with a partly filled 4f shell in the core.", "The values leave out spin–orbit coupling.", "The remaining notes are on the crystal's structure and ground state.", "Nd is calculated as trivalent, with its 4f electrons held in the core, so their moment and levels are left out. Its PAW file is pslibrary's, regenerated with an added f projector that was set by agreement with VASP.", "The ground state's values with spin–orbit coupling are our DFT code's without it, plus the changes that VASP finds in r²SCAN, since our DFT code can't add it with our PAW files that hold 4f electrons in the core."], "caution": "Some of these results are doubtful; see the notes after them.", "values": {"lines_allowed_by_symmetry": 5, "strongest_line_cm-1": null, "strongest_line_percent_of_area": null, "strongest_line_efficiency_1e-9_per_cm_per_sr": null, "total_efficiency_1e-9_per_cm_per_sr": null, "lines": [{"frequency_cm-1": 58, "symmetry": "T2", "kinetic_energy_and_motion": "In 65%, Pt 22%"}, {"frequency_cm-1": 123, "symmetry": "T2", "kinetic_energy_and_motion": "Nd 72%, In 24%"}, {"frequency_cm-1": 133, "symmetry": "E", "kinetic_energy_and_motion": "Pt 100%"}, {"frequency_cm-1": 171, "symmetry": "T2", "kinetic_energy_and_motion": "Pt 99%"}, {"frequency_cm-1": 227, "symmetry": "A1", "kinetic_energy_and_motion": "Pt 100%"}], "optical_modes_by_where_symmetry_allows_them": {"Raman": "A1 + E", "Raman and infrared": "3T2", "neither Raman nor infrared": "T1"}}, "structure": {"cell": {"a": 7.654}, "sites": [["Nd", "4a", 0, 0, 0], ["Pt", "16e", 0.6244, 0.6244, 0.6244], ["In", "4c", 0.25, 0.25, 0.25]], "relaxed_in": "r²SCAN", "starting_structure": "a calculated one from the Materials Project"}, "ground_state": {"method": "r²SCAN", "program": "our DFT code", "energy_above_hull_meV_per_atom": 0, "magnetic_order_without_4f_moments": "none"}, "notes_on_the_results": {"notes": ["In r²SCAN the crystal has no gap, so any laser would be in resonance.", "The lowest frequency is too near zero to tell whether the crystal would distort, since for such a vibration a real one under 20 cm⁻¹ can't be told from an imaginary one.", "An imaginary mode, T1 at 20i cm⁻¹, isn't Raman-active, and so isn't among the lines.", "Its harmonic spectrum, by frozen waves, has a mode of 26i cm⁻¹ at L, so the crystal may distort at 0 K, and all of this is for the undistorted structure."]}, "run_times": {"this_property": ["Our DFT code, r²SCAN DFPT Γ-point phonons with their ground state (6 atoms, 9×9×9 k-mesh): 5.6 min on 16 vCPUs (Intel Xeon)."]}}